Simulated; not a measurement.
{"formula": "Ca5O4(OH)2", "space_group": "P-3m1", "property": "orbital make-up of the electronic states", "method": {"name": "r²SCAN+rVV10, with Löwdin's projections of the states", "program": "our DFT code", "known_error": "In our tests on 61 crystals, our DFT code and VASP agreed within 0.05 eV on a centre and 1 point on a share nine times in ten, but another choice of orbitals often changes a share by 10 to 60% of itself, and typically moves a centre by 0.1 eV, or by 0.3 for an early metal's d and 0.7 for a metal's p."}, "notes": ["Our DFT code projects the states on free atoms' orbitals, made orthogonal by Löwdin's method, and our own script averages over energy, so counts and shares are approximate.", "A shell's centre is the mean energy of the middle 80% of its filled states, over all its element's atoms, and its marks are the means around their 10% and 90% points. Its count includes its share of the bonds, so a formally empty shell has one too.", "What a shell has below the lowest energy that is counted, as in the 2s bands of N, O and F, is left out, so its count can be short.", "Energies are from the valence-band top, and states are counted down to −12 eV. A shell may have gaps between its marks, so its centre is a mean and needn't be a level. Weight in a distant band can pull a mark far out, and the centre too.", "The shares of the highest filled and the lowest empty state are means over any states that are degenerate with them. Those within 0.3 eV can differ, since a flatter band nearby can outweigh that state.", "The rest of the states lies in shells that aren't named, such as most elements' outer s, or in no orbital, as between the atoms. Most metals' empty p shells aren't projected on, so their neighbours' counts and shares take in part of that weight.", "The empty d shell of Ca is projected on for the shares, and not for the counts.", "The d shell of Ca is wide enough to take in part of the neighbours' states, so its weight in the filled states can be too high.", "The remaining notes are on the crystal's structure and ground state.", "The gap in r²SCAN+rVV10 is typically 20 to 30% too narrow, by our tests."], "values": {"filled_shells": {"O 2p": {"electrons_per_atom": 5.4, "centre_eV": -1.25, "lower_mark_eV": -3.6, "upper_mark_eV": -0.5}, "H 1s": {"electrons_per_atom": 0.3, "centre_eV": -5.46, "lower_mark_eV": -6.0, "upper_mark_eV": -5.0}}, "shares_within_0.3_eV_of_the_valence_band_top_percent": {"O 2p": 94, "Ca 3d": 4, "the rest": 2}, "shares_within_0.3_eV_of_the_conduction_band_bottom_percent": {"Ca 3d": 93, "O 2p": 2, "H 1s": 1, "the rest": 4}, "shares_of_the_highest_filled_state_percent": {"O 2p": 97, "Ca 3d": 1, "the rest": 2}, "shares_of_the_lowest_empty_state_percent": {"Ca 3d": 97, "O 2p": 1, "H 1s": 1, "the rest": 2}}, "structure": {"cell": {"a": 3.416, "c": 16.144}, "sites": [["Ca", "1a", 0, 0, 0], ["Ca", "2d", "1/3", "2/3", 0.1699], ["Ca", "2d", "1/3", "2/3", 0.6595], ["O", "2c", 0, 0, 0.2549], ["O", "2d", "1/3", "2/3", 0.4149], ["O", "2d", "1/3", "2/3", 0.9151], ["H", "2d", "1/3", "2/3", 0.4744]], "relaxed_in": "r²SCAN+rVV10", "starting_structure": "a calculated one, made by putting other elements into a structure from the Materials Project or the Crystallography Open Database and relaxing it with the learned potential PET-OMat"}, "ground_state": {"method": "r²SCAN+rVV10", "program": "our DFT code", "energy_above_hull_meV_per_atom": 18, "magnetic_order": "none"}, "run_times": {"this_property": ["Our DFT code, r²SCAN+rVV10 single point with density of states, 2 runs (13 atoms, 243 k-points, 1,444-point k-mesh for the density of states): 15 to 21 s each on 16 vCPUs (Intel Xeon).", "Of these, the runs added for the analysis of the shells (methods run: r²SCAN+rVV10) used 4.0 vCPU-minutes.", "Of these, the runs added for the analysis of the band edges (methods run: r²SCAN+rVV10) used 5.6 vCPU-minutes.", "A calculation may also rest on runs that weren't added for it."]}}